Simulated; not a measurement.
{"formula": "Ca2BiHfO6", "space_group": "R3", "property": "refractive index and optical absorption", "method": {"name": "r²SCAN by independent particles, moved to HSE06's gap, without excitons, local fields, phonons or spin–orbit coupling", "program": "dft", "known_error": "We have no test on magnets, and in our tests on 54 other crystals with direct gaps over 1.2 eV, it missed the refractive index measured below the gap by 3% on average."}, "notes": ["The onsets share the error of HSE06's gap. We have no test on such magnets, and in our tests on 44 magnetic insulators of 3d metals HSE06 missed the measured gap by 0.7 eV on average.", "The remaining notes are on the crystal's structure and ground state.", "r²SCAN can choose the wrong magnetic order, or give one to a crystal that really has none."], "caution": "Some of these results are doubtful; see the notes after them.", "values": {"refractive_index_at_long_wavelengths": 2.72, "electronic_permittivity": 7.39, "refractive_index_at_589_nm": 1.99, "refractive_index_at_589_nm_by_polarisation": {"across c": 2.03, "along c": 1.91}, "birefringence_at_long_wavelengths": 0.021, "birefringence_at_589_nm": 0.129, "abbe_number": null, "onset_of_direct_absorption_at_1_per_μm_eV": 1.21, "onset_above_band_gap_eV": 0.1, "onset_of_direct_absorption_at_10_per_μm_eV": 1.21, "direct_absorption_at_589_nm_per_μm": 0, "efficiency_of_an_ideal_solar_cell_0.5_μm_thick_by_direct_absorption_percent": 12.6}, "structure": {"cell": {"a": 5.738, "c": 14.712}, "sites": [["Ca", "3a", 0, 0, 0], ["Ca", "3a", 0, 0, 0.4976], ["Bi", "3a", 0, 0, 0.2207], ["Hf", "3a", 0, 0, 0.7184], ["O", "9b", 0.0599, 0.7201, 0.7837], ["O", "9b", 0.0696, 0.3705, 0.2885]], "relaxed_in": "r²SCAN", "starting_structure": "a calculated one from the Alexandria database"}, "ground_state": {"method": "r²SCAN", "program": "dft", "energy_above_hull_meV_per_atom": 74, "magnetic_order": "antiferromagnetic"}, "notes_on_the_results": {"notes": ["Every transition is moved up by 0.72 eV, which makes the least direct gap 1.21 eV, as in HSE06. The band gap in HSE06 is 1.11 eV, and without phonons nothing is absorbed between the two.", "The transition across r²SCAN's least direct gap is weak: its Kane energy 2|p|²/m is 0.11 eV, as a mean over polarisations (0.10 across c and 0.12 along c). No transition at that point up to 3.0 eV higher has a mean Kane energy of 1 eV. But absorption is strong just above that gap, so the transition across the least direct gap doesn't describe the edge.", "Up to 8 eV, the mean ε₂, smoothed by 0.1 eV, has peaks of 5.9 at 3.0 eV and 3.3 at 5.9 eV.", "The mean index rises by 0.6252 from 656 to 486 nm, for an Abbe number of 1.6, which doesn't count, since the crystal absorbs at or near those wavelengths.", "Sunlight (AM1.5G) offers 44.1 mA/cm² above the band gap of 1.11 eV, of which a film 500 nm thick on a mirror, with no reflection at its front, absorbs 17.3 by direct transitions. With only the radiative loss of a perfect absorber with that gap, a film's efficiency would be 12.6%. That is as uncertain as the absorption near the edge.", "The shift exceeds the gap that it corrects, so the strength of the absorption near the edge is uncertain. Where that absorption is strong, the index is uncertain too, even at long wavelengths. In a magnet one shift for all transitions is crude, and those within an ion's own shell, which colour many such crystals, are missing. If p, d or f levels of Bi form a band edge, spin–orbit coupling mixes them, which can brighten a weak or forbidden transition, though not one that parity forbids.", "The order of its spins splits polarisations that the given structure makes alike, so the spread of the onsets is unsure, and the birefringence may owe something to that order.", "The remaining notes are on the crystal's structure and ground state.", "In r²SCAN, a gap as narrow as this crystal's is often half the real one, or less.", "By the formula's charges, its Bi has a partly filled s shell, so in the real crystal those ions may split into two valences, and have no moments. In our tests the lowest forms of BaBiO₃, SrBiO₃ and BiO₂ had two Bi sites and no moments."]}, "run_times": {"this_property": ["HSE06 single point with band energies (20 atoms, 24 k-points, bands at 10 k-points, spin-polarised): 2.2 min on 16 vCPUs (AMD EPYC).", "r²SCAN single point with independent-particle optics, 2 runs (20 atoms, 392 k-points, spin-polarised): 5.9 min (1 k-point for the optics, 54 empty bands) and 87 min (91 empty bands, k·p interpolation between the k-points) on 16 vCPUs (AMD EPYC).", "Together these used 25 vCPU-hours."]}}